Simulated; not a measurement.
{"formula": "NiWO4", "space_group": "P2/c", "property": "the band gap in the modified Becke–Johnson potential, a semilocal stand-in for a hybrid", "method": {"name": "the mBJ potential, starting from the crystal as relaxed in r²SCAN+U (U = 2.4 eV on Ni and 3 eV on W)", "program": "VASP 6.6.1", "run_in": "mBJ", "in_general": "Tran and Blaha's potential (2009) is made for gaps. It is self-consistent on the ground state's structure and magnetic order, without spin–orbit coupling. In our tests against measured gaps, it erred by 0.2 eV without bias for 29 common s–p semiconductors, where r²SCAN was 0.55 too low. mBJ averaged 0.7 too low for wide-gap insulators, 0.4 for empty d shells and 1.3 for copper(I). Open d shells can be far off. VASP gives the potential and its levels, and our own scripts find the band edges.", "caveats": ["The authors of mBJ fitted its two parameters to the measured band gaps of 23 solids, and this crystal may have been among them."]}, "structure": {"cell": {"a": 4.611, "b": 5.674, "c": 4.918, "beta": 89.97}, "sites": [["Ni", "2e", 0, 0.1581, 0.25], ["W", "2f", 0.5, 0.6799, 0.25], ["O", "4g", 0.2421, 0.1227, 0.5967], ["O", "4g", 0.2809, 0.392, 0.068]], "relaxed_in": "r²SCAN+U (U = 2.4 eV on Ni and 3 eV on W)", "starting_structure": "a measured one from the Crystallography Open Database"}, "values": {"band_gap_in_mBJ_in_eV": 3.56, "excess_of_the_least_direct_gap_over_the_band_gap_in_mBJ_in_eV": 0.03}, "notes_on_the_results": {"notes": ["Band gap in mBJ, by VASP, on the structure and in the magnetic order that r²SCAN+U gave: 3.56 eV, indirect. The least direct gap is 3.59 eV. That is in the zone of the magnetic cell, which is twice as large as the crystal's primitive cell and folds its bands.", "The potential's strength c, which follows from the cell's mean of |∇ρ|/ρ, is 1.44. Becke and Johnson's own potential has c = 1.", "Band gap in r²SCAN+U itself, by our DFT code in the ground state: 3.14 eV, indirect.", "Moments within atomic spheres in mBJ: Ni 1.78 μB (r²SCAN+U has 1.70)."]}, "run_times": {"this_calculation": ["VASP, mBJ ground state and band-edge search, including its r²SCAN start, with its SCF unconverged (24 atoms, 36 k-points, spin-polarised): 34 min on 16 vCPUs (AMD EPYC).", "VASP, mBJ ground state and band-edge search, including its r²SCAN start (24 atoms, 36 k-points, spin-polarised): 39 min on 16 vCPUs (AMD EPYC).", "Together these used 19 vCPU-hours."]}}